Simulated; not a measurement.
{"formula": "Cs2S2O8", "space_group": "P2_1/c", "property": "refractive index and optical absorption", "method": {"name": "r²SCAN by independent particles, moved to HSE06's gap, without excitons, local fields, phonons or spin–orbit coupling", "program": "dft", "known_error": "In our tests on 54 crystals with direct gaps over 1.2 eV, it missed the refractive index measured below the gap by 3% on average, while Abbe numbers were about a quarter too high, and absorption near the edge was often only half the measured."}, "notes": ["The onsets share the error of HSE06's gap. In our tests on 19 crystals other than halides to which it gave over 6 eV, HSE06 missed the measured gap, mostly an edge of absorption, by 0.65 eV on average, and was usually too narrow.", "Coordinates of k are in the reciprocal axes of the conventional cell.", "The remaining notes are on the crystal's structure and ground state.", "The gap in r²SCAN is typically 20 to 30% too narrow, by our tests."], "caution": "The crystal's structure or ground state is in some doubt; see the notes after the results.", "values": {"refractive_index_at_long_wavelengths": 1.56, "electronic_permittivity": 2.43, "refractive_index_at_589_nm": 1.57, "refractive_index_at_589_nm_by_polarisation": {"along b": 1.54, "at 55° from c": 1.54, "at 20° from a": 1.63}, "birefringence_at_long_wavelengths": 0.088, "birefringence_at_589_nm": 0.094, "abbe_number": 72, "onset_of_direct_absorption_at_1_per_μm_eV": 6.31, "onset_above_band_gap_eV": 0.04, "onset_of_direct_absorption_at_10_per_μm_eV": 7.35, "direct_absorption_at_589_nm_per_μm": 0, "efficiency_of_an_ideal_solar_cell_0.5_μm_thick_by_direct_absorption_percent": 0.0}, "structure": {"cell": {"a": 6.466, "b": 8.428, "c": 9.923, "beta": 125.42}, "sites": [["Cs", "4e", 0.0871, 0.1232, 0.354], ["S", "4e", 0.4256, 0.6353, 0.6343], ["O", "4e", 0.2536, 0.5766, 0.6707], ["O", "4e", 0.3097, 0.1448, 0.7264], ["O", "4e", 0.3374, 0.7286, 0.025], ["O", "4e", 0.4117, 0.0184, 0.0231]], "relaxed_in": "r²SCAN", "starting_structure": "a calculated one from the Materials Project"}, "ground_state": {"method": "r²SCAN", "program": "dft", "energy_above_hull_meV_per_atom": 66, "magnetic_order": "none"}, "notes_on_the_results": {"notes": ["Every transition is moved up by 1.68 eV, which makes the least direct gap 6.27 eV, as in HSE06. That is also its band gap.", "The transition across r²SCAN's least direct gap, at a point near k = (0.42, 0, −0.29), is forbidden or nearly so: its Kane energy 2|p|²/m is under 0.01 eV. The first transition at that point whose mean Kane energy is 1 eV or more lies 1.10 eV higher.", "Some polarisation reaches 1 per μm at 6.28 eV, and at 6.44 eV all of them do, a spread of 0.17 eV. The first polarisation lies at 50° from c and the last along b, 90° apart. In between, the strongest absorption falls back to 0.45 per μm, at 6.39 eV.", "Up to 13 eV, the mean ε₂, smoothed, has 5 peaks, of which the lowest in energy and the most prominent are 2.2 at 7.5 eV, 0.82 at 8.6 eV, 2.8 at 10.4 eV and 3.3 at 11.7 eV.", "The remaining notes are on the crystal's structure and ground state.", "Learned potentials relaxed some other structures of this formula and put them higher, and DFT didn't calculate them, so one may still be lower."]}, "run_times": {"this_property": ["HSE06 single point with band energies (24 atoms, 16 k-points, bands at 5 k-points): 33 s on 16 vCPUs (AMD EPYC).", "r²SCAN single point with independent-particle optics, 2 runs (24 atoms, 40 k-points): 30 s (1 k-point for the optics, 52 empty bands) and 10 min (87 empty bands) on 4 vCPUs (AMD EPYC).", "Together these used 52 vCPU-minutes."]}}